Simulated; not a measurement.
{"material": "amorphous SiO₂/largely crystalline HfO₂ with an oxide layer of 75% Na and 25% Ti", "family": "dipole layers between amorphous silica and largely crystalline hafnia", "design": {"dopant": "Ti", "codopant": "Na", "share": 75}, "added_cations_1e14_per_cm2": {"Na": 5.44, "Ti": 1.81}, "method": "Learned potentials made this structure. NEP89 quenched the two films, and PET-MAD relaxed them, and then, with every mass set to 25 u, melted the middle of the stack at 5000 K, held it at 3200 K for 4.5 ps, cooled it to 1400 K in 9 ps and then to 100 K, and relaxed it. r²SCAN at 500 eV (PAW, Γ point, dipole correction) then relaxed it for up to 12 steps, towards 0.12 eV/Å. Atoms tagged 0 stayed where the potentials put them, and those tagged 2 moved as one body. The undoped stacks' and crystalline oxides' values were calculated beforehand in the DFT code, with the same PAW files. A threshold shift is the vacuum step of a blank, which is the same stack with a layer of HfO₂, less this stack's.", "check_against_measurements": "This method missed its check: for six elements, differences between mean shifts were 0.32 V off, where 0.25 was allowed and predicting no change gives 0.44. That supports a large change's direction, and not its size. The other quantities are unchecked. No measured shift was compared for Na. Measured with Ti alone, in other stacks: about +0.25 V for 1 nm of its oxide (Maeng et al., Applied Physics Letters 96, 082905, 2010).", "limits": "There is no silicon channel, gate metal or fixed charge, and the layer was put at the interface by hand. The potentials have no explicit long-range electrostatics. PET-MAD's energies favour large dipoles more than r²SCAN's do, so it probably exaggerates differences between layers. The slab's free faces can set its gap. The melt's height is fixed by an assumed volume for each oxide, which the added thickness mostly repeats.", "note": "This is one small glass. Its step scatters from glass to glass by 0.6 to 1.2 V, depending on the layer, so only the mean of many is a prediction. A state's shares are as the DFT code divides it among the atoms, and another division would give other shares.", "zero_of_the_shifts": "The blank only adds HfO₂ to HfO₂, which should shift nothing, yet its vacuum step lies 0.26 ± 0.05 V from that of the stack with no layer, for an unknown cause. So the zero of these shifts is unsure by about that much, and those from the blank were mostly more negative than the measured ones.", "threshold_shift_of_all_cells_V": {"mean": -1.309, "standard_error": 0.075, "cells": 128, "mean_from_the_stack_with_no_layer": -1.045}, "r2SCAN": {"vacuum_step_hafnia_less_silica_eV": -1.389, "slab_gap_eV": 3.435, "highest_filled_state_shares": {"O": 0.93, "Si": 0.01, "Hf": 0.03, "Ti": 0.0, "Na": 0.02}, "lowest_empty_state_shares": {"O": 0.22, "Si": 0.0, "Hf": 0.07, "Ti": 0.7, "Na": 0.0}, "threshold_shift_V": -0.228, "largest_force_left_eV_per_angstrom": 0.343, "dopants": {"Na": {"effective_coordination_number": 4.22, "oxygen_bond_angstrom": 2.371, "share_of_its_oxygens_on_Si": 0.59, "share_of_its_oxygens_on_Hf": 0.45}, "Ti": {"effective_coordination_number": 4.29, "oxygen_bond_angstrom": 1.868, "share_of_its_oxygens_on_Si": 0.12, "share_of_its_oxygens_on_Hf": 0.75}}, "Si_O_Si_bridges": 46, "oxygens_on_one_Si": 5, "O_O_bonds": 0}, "structure_from_the_learned_potentials": {"cell_angstrom": [10.5, 10.5, 28.0], "elements": "O O O O Si O Si O O O O O Si O O Si Si Si O Si Si O O O Si O Si O O Si O O O Si O O O O O Si Si O O Si O O O O O Si Si O O O O O O Si Si O Si O O O Si Si O O Si O O Si O O Hf Hf O O O O O O O O O Hf Hf O Hf O Hf Hf Hf Hf O O Hf O Hf O O O O O O O O Hf Hf O Hf Hf Hf O O O Hf O O O O O O Hf O Hf O O O O O O Hf Hf O O O Hf O O O O Hf Hf Ti O O O Na O O Na Na Ti Na O Na O Na", "tags": "101100001101111010111001000011101101111100010001011101000000111001010010112112121122211212111222212212111212222211222221211211111212212111122212111111111111111", "positions_angstrom": [[4.712, 7.604, 10.258], [8.443, 6.073, 7.668], [6.711, 7.549, 11.752], [5.444, 9.878, 11.723], [9.724, 2.888, 8.149], [2.887, 0.908, 7.854], [4.263, 3.494, 6.822], [10.034, 6.24, 5.658], [0.542, 9.111, 10.062], [2.134, 2.084, 10.088], [4.219, 4.968, 6.155], [1.292, 6.207, 11.934], [3.429, 1.835, 9.122], [7.827, 5.57, 10.174], [2.212, 7.534, 10.03], [7.697, 0.242, 5.679], [1.202, 2.233, 11.417], [8.454, 5.959, 6.035], [7.254, 1.464, 11.067], [2.447, 5.078, 11.785], [5.089, 4.772, 13.359], [3.634, 6.554, 8.017], [2.22, 6.694, 5.852], [1.324, 0.773, 12.136], [1.938, 1.7, 6.767], [7.77, 4.581, 5.444], [6.352, 8.117, 5.939], [4.83, 7.526, 5.794], [8.538, 6.016, 12.738], [5.988, 0.445, 10.613], [10.393, 10.365, 14.106], [3.028, 2.708, 6.066], [8.877, 8.779, 8.806], [9.121, 5.726, 9.164], [8.655, 2.882, 6.962], [9.169, 1.755, 9.234], [4.27, 7.802, 12.936], [3.54, 5.142, 12.978], [10.023, 2.502, 11.438], [8.903, 1.435, 10.805], [7.491, 9.409, 8.322], [9.236, 10.458, 5.235], [0.541, 7.594, 7.753], [0.194, 10.141, 12.533], [6.641, 9.567, 5.207], [3.904, 3.24, 8.414], [10.012, 4.357, 8.784], [6.725, 9.924, 9.609], [6.643, 8.289, 7.521], [3.506, 6.712, 9.629], [7.345, 6.013, 11.714], [5.006, 9.124, 15.183], [7.672, 0.173, 7.313], [10.084, 6.734, 10.067], [0.144, 10.117, 7.52], [0.609, 8.67, 5.352], [5.844, 3.1, 6.651], [0.024, 8.908, 8.601], [0.727, 7.261, 6.152], [7.322, 1.73, 5.127], [0.849, 7.557, 10.916], [1.755, 3.602, 12.09], [3.277, 5.259, 10.388], [1.306, 0.767, 5.595], [0.179, 10.134, 5.89], [5.196, 8.217, 11.709], [0.671, 2.4, 7.568], [0.422, 8.514, 12.311], [3.73, 6.478, 6.419], [7.495, 7.1, 5.393], [4.72, 1.221, 9.94], [7.357, 3.101, 6.033], [6.832, 3.578, 16.982], [4.483, 6.934, 17.08], [7.458, 7.115, 22.445], [0.59, 3.639, 18.777], [4.892, 5.187, 19.201], [8.606, 1.866, 22.873], [2.208, 2.33, 18.777], [8.932, 3.617, 21.06], [7.503, 2.26, 14.734], [9.558, 8.943, 19.178], [3.356, 5.362, 22.87], [0.958, 3.613, 20.867], [0.919, 8.865, 22.826], [2.067, 7.001, 17.313], [5.706, 2.592, 15.64], [8.607, 8.864, 22.873], [7.344, 3.651, 18.886], [6.206, 3.618, 20.86], [4.086, 7.28, 14.966], [2.04, 10.4, 18.941], [9.166, 7.035, 18.523], [7.458, 3.616, 22.446], [3.362, 8.869, 22.869], [6.165, 8.867, 22.814], [4.798, 8.868, 21.34], [4.074, 3.348, 16.58], [10.049, 8.866, 21.351], [3.361, 1.866, 22.869], [9.178, 3.486, 17.969], [3.677, 3.616, 21.052], [9.34, 0.057, 11.6], [7.499, 7.648, 17.529], [2.088, 4.93, 18.104], [3.682, 7.116, 21.06], [2.405, 6.241, 15.426], [4.797, 1.868, 21.339], [7.461, 0.114, 22.446], [0.917, 1.867, 22.828], [10.049, 1.867, 21.352], [2.211, 3.614, 22.45], [9.276, 0.308, 18.35], [0.766, 0.046, 17.465], [8.93, 7.119, 21.055], [6.161, 5.367, 22.817], [2.211, 7.116, 22.451], [6.208, 7.114, 20.858], [0.96, 7.119, 20.866], [5.028, 3.25, 13.87], [3.681, 0.118, 21.053], [5.474, 5.79, 14.569], [10.243, 1.738, 19.322], [2.216, 0.115, 22.451], [5.347, 8.893, 19.173], [5.846, 7.008, 18.513], [3.706, 0.083, 17.891], [2.167, 8.494, 18.779], [7.51, 1.239, 18.679], [0.913, 5.37, 22.818], [7.54, 5.588, 18.943], [8.603, 5.368, 22.869], [4.795, 5.365, 21.342], [3.698, 3.652, 18.431], [6.165, 1.869, 22.813], [4.987, 2.1, 19.221], [10.185, 5.39, 19.326], [8.894, 2.996, 15.988], [9.201, 4.622, 15.11], [8.934, 0.116, 21.06], [0.96, 0.115, 20.87], [6.209, 0.115, 20.86], [5.68, 0.335, 18.547], [10.045, 5.369, 21.345], [3.73, 10.095, 16.031], [2.666, 8.635, 16.084], [6.148, 4.946, 12.12], [0.416, 2.486, 15.71], [2.397, 3.849, 15.066], [9.12, 0.71, 16.427], [0.077, 7.04, 17.17], [8.63, 8.477, 11.108], [7.625, 6.198, 15.182], [0.633, 0.711, 15.65], [7.373, 10.382, 15.115], [2.469, 0.717, 15.276], [8.472, 3.747, 13.068], [5.645, 0.772, 16.507], [0.043, 6.265, 13.989]]}, "structure_after_r2SCAN": {"cell_angstrom": [10.5, 10.5, 28.0], "elements": "O O O O Si O Si O O O O O Si O O Si Si Si O Si Si O O O Si O Si O O Si O O O Si O O O O O Si Si O O Si O O O O O Si Si O O O O O O Si Si O Si O O O Si Si O O Si O O Si O O Hf Hf O O O O O O O O O Hf Hf O Hf O Hf Hf Hf Hf O O Hf O Hf O O O O O O O O Hf Hf O Hf Hf Hf O O O Hf O O O O O O Hf O Hf O O O O O O Hf Hf O O O Hf O O O O Hf Hf Ti O O O Na O O Na Na Ti Na O Na O Na", "tags": "101100001101111010111001000011101101111100010001011101000000111001010010112112121122211212111222212212111212222211222221211211111212212111122212111111111111111", "positions_angstrom": [[4.738, 7.657, 10.147], [8.443, 6.073, 7.668], [6.773, 7.584, 11.583], [5.44, 9.884, 11.688], [9.724, 2.888, 8.149], [2.887, 0.908, 7.854], [4.263, 3.494, 6.822], [10.034, 6.24, 5.658], [0.541, 9.088, 10.065], [2.176, 2.128, 10.03], [4.219, 4.968, 6.155], [1.339, 6.156, 11.958], [3.466, 1.829, 9.098], [7.856, 5.548, 10.091], [2.236, 7.529, 10.046], [7.697, 0.242, 5.679], [1.268, 2.215, 11.352], [8.454, 5.959, 6.035], [7.289, 1.43, 11.078], [2.529, 5.05, 11.781], [5.243, 4.684, 13.165], [3.634, 6.554, 8.017], [2.22, 6.694, 5.852], [1.442, 0.74, 12.006], [1.938, 1.7, 6.767], [7.77, 4.581, 5.444], [6.352, 8.117, 5.939], [4.83, 7.526, 5.794], [8.465, 6.034, 12.653], [6.012, 0.458, 10.607], [10.644, 10.39, 14.042], [3.028, 2.708, 6.066], [8.879, 8.775, 8.806], [9.15, 5.728, 9.134], [8.655, 2.882, 6.962], [9.17, 1.777, 9.256], [4.364, 7.717, 12.802], [3.634, 4.977, 12.958], [10.111, 2.489, 11.412], [8.933, 1.45, 10.837], [7.491, 9.409, 8.322], [9.236, 10.458, 5.235], [0.541, 7.594, 7.753], [0.322, 10.133, 12.466], [6.641, 9.567, 5.207], [3.904, 3.24, 8.414], [10.012, 4.357, 8.784], [6.726, 9.931, 9.597], [6.643, 8.289, 7.521], [3.532, 6.72, 9.616], [7.323, 6.007, 11.586], [5.471, 9.148, 14.869], [7.672, 0.173, 7.313], [10.121, 6.696, 10.08], [0.144, 10.117, 7.52], [0.609, 8.67, 5.352], [5.844, 3.1, 6.651], [0.024, 8.908, 8.601], [0.727, 7.261, 6.152], [7.322, 1.73, 5.127], [0.878, 7.52, 10.919], [1.766, 3.597, 12.046], [3.324, 5.27, 10.378], [1.306, 0.767, 5.595], [0.179, 10.134, 5.89], [5.265, 8.228, 11.589], [0.671, 2.4, 7.568], [0.51, 8.491, 12.303], [3.73, 6.478, 6.419], [7.495, 7.1, 5.393], [4.751, 1.232, 9.916], [7.357, 3.101, 6.033], [7.416, 3.722, 16.633], [5.014, 7.0, 16.892], [8.082, 7.164, 22.118], [1.162, 3.676, 18.394], [5.544, 5.201, 18.886], [9.23, 1.914, 22.545], [2.804, 2.358, 18.479], [9.556, 3.665, 20.732], [8.089, 2.437, 14.419], [10.086, 8.981, 18.867], [3.98, 5.41, 22.543], [1.583, 3.661, 20.54], [1.544, 8.913, 22.498], [2.666, 7.08, 17.224], [6.289, 2.651, 15.31], [9.232, 8.912, 22.546], [7.873, 3.717, 18.572], [6.831, 3.666, 20.533], [4.539, 7.291, 14.809], [2.64, 10.556, 18.635], [9.739, 7.071, 18.217], [8.083, 3.664, 22.119], [3.986, 8.917, 22.542], [6.79, 8.915, 22.487], [5.422, 8.916, 21.012], [4.67, 3.37, 16.33], [10.674, 8.914, 21.023], [3.985, 1.914, 22.541], [9.708, 3.551, 17.715], [4.302, 3.664, 20.724], [9.408, 0.074, 11.636], [8.084, 7.616, 17.169], [2.703, 4.979, 17.863], [4.306, 7.164, 20.732], [2.884, 6.293, 15.33], [5.422, 1.916, 21.012], [8.086, 0.163, 22.119], [1.541, 1.915, 22.5], [10.673, 1.915, 21.024], [2.835, 3.662, 22.122], [9.821, 0.376, 18.096], [1.29, 0.069, 17.203], [9.555, 7.167, 20.727], [6.785, 5.415, 22.49], [2.835, 7.164, 22.123], [6.832, 7.162, 20.531], [1.584, 7.167, 20.538], [5.365, 3.144, 13.597], [4.305, 0.167, 20.725], [5.749, 5.666, 14.362], [10.855, 1.788, 19.0], [2.84, 0.164, 22.124], [5.99, 8.957, 18.835], [6.471, 7.055, 18.231], [4.296, 0.158, 17.54], [2.787, 8.638, 18.573], [8.074, 1.333, 18.394], [1.538, 5.418, 22.491], [8.154, 5.636, 18.7], [9.228, 5.417, 22.542], [5.419, 5.414, 21.014], [4.296, 3.694, 18.161], [6.789, 1.917, 22.486], [5.589, 2.145, 18.897], [10.807, 5.435, 18.991], [9.433, 3.182, 15.701], [9.919, 4.839, 14.933], [9.558, 0.164, 20.733], [1.584, 0.163, 20.543], [6.833, 0.163, 20.533], [6.268, 0.392, 18.165], [10.669, 5.417, 21.018], [4.22, 10.142, 15.693], [3.179, 8.684, 15.883], [6.043, 5.027, 11.807], [1.004, 2.623, 15.727], [2.86, 3.935, 15.03], [9.656, 0.895, 16.211], [0.69, 7.153, 16.913], [8.689, 8.503, 11.119], [8.001, 6.07, 14.872], [1.106, 0.82, 15.479], [8.146, 10.598, 14.676], [2.882, 0.723, 14.958], [10.029, 4.53, 12.64], [6.271, 0.836, 16.147], [0.81, 6.736, 14.501]]}, "run_times": ["melt and quench of 2 cells with the learned potential PET-MAD, 64 runs (159 atoms): 2,550 to 6,234 s each on 4 vCPUs (AMD EPYC, Intel Xeon).", "r²SCAN relaxation, 128 runs (159 atoms): 99 to 938 s each on 16 vCPUs (AMD EPYC, Intel Xeon).", "HSE06 single point, 4 runs (159 atoms): 542 to 815 s each on 16 vCPUs (AMD EPYC, Intel Xeon)."]}